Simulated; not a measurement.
{"formula": "C15H15IN2O4", "space_group": "Cc", "property": "effective masses", "method": {"name": "r²SCAN+rVV10 without spin–orbit coupling or phonons, as the bare bands' conductivity masses, averaged over each edge's carriers at 300 K", "program": "The DFT code and BoltzTraP2 26.3.1"}, "notes": ["A carrier's mass is the harmonic mean over directions.", "The distance to the next band is the least at one k-point, among the states within 0.1 eV of the edge.", "A density-of-states mass gives the effective density of states at 300 K, and can lie under the conductivity mass where a band isn't parabolic.", "Spin–orbit coupling on its heavy atoms can change the masses markedly.", "Values are capped at 50 mₑ. A heavier mass is only rough, and the interpolation's noise can make it far too light.", "Coordinates of k are in the reciprocal axes of the conventional cell.", "The remaining notes are on the crystal's structure and ground state.", "In a crystal of molecules, the gap in r²SCAN+rVV10 was typically 35 to 45% narrower than by G₀W₀ in our tests."], "caution": "Some of these results are doubtful; see the notes after them.", "structure": {"cell": {"a": 10.084, "b": 12.04, "c": 12.889, "beta": 102.81}, "sites": [["C", "4a", 0, 0.0119, 0], ["C", "4a", 0.0266, 0.3732, 0.8907], ["C", "4a", 0.0496, 0.0541, 0.8281], ["C", "4a", 0.1311, 0.0452, 0.0491], ["C", "4a", 0.1506, 0.3423, 0.5501], ["C", "4a", 0.1504, 0.2581, 0.2183], ["C", "4a", 0.1619, 0.2125, 0.3197], ["C", "4a", 0.1786, 0.088, 0.8787], ["C", "4a", 0.2204, 0.0829, 0.9892], ["C", "4a", 0.2664, 0.269, 0.1762], ["C", "4a", 0.2862, 0.1743, 0.376], ["C", "4a", 0.3256, 0.478, 0.8326], ["C", "4a", 0.3894, 0.2275, 0.2316], ["C", "4a", 0.4009, 0.1778, 0.3316], ["C", "4a", 0.4582, 0.4844, 0.3876], ["H", "4a", 0.0165, 0.0554, 0.7422], ["H", "4a", 0.0294, 0.3184, 0.0931], ["H", "4a", 0.1048, 0.2606, 0.5549], ["H", "4a", 0.0781, 0.4893, 0.5703], ["H", "4a", 0.0717, 0.2052, 0.3516], ["H", "4a", 0.0971, 0.4047, 0.752], ["H", "4a", 0.1627, 0.0412, 0.135], ["H", "4a", 0.1314, 0.3675, 0.4668], ["H", "4a", 0.2606, 0.3358, 0.5813], ["H", "4a", 0.2575, 0.3068, 0.0988], ["H", "4a", 0.2946, 0.137, 0.4537], ["H", "4a", 0.3006, 0.4783, 0.7457], ["H", "4a", 0.3227, 0.1068, 0.0288], ["H", "4a", 0.3287, 0.4558, 0.0116], ["H", "4a", 0.4776, 0.2353, 0.197], ["O", "4a", 0.0261, 0.2881, 0.164], ["O", "4a", 0.0493, 0.3902, 0.9889], ["O", "4a", 0.0909, 0.4199, 0.6103], ["O", "4a", 0.4169, 0.4755, 0.0611], ["N", "4a", 0.1185, 0.4044, 0.834], ["N", "4a", 0.2404, 0.4436, 0.8872], ["I", "4a", 0.3161, 0.1432, 0.7891]], "relaxed_in": "r²SCAN+rVV10", "starting_structure": "a measured one from the Crystallography Open Database"}, "values": {"electron_mass_mₑ": 28, "electron_masses_by_direction_mₑ": {"at 12° from the normal to the bc plane": 13, "along b": "over 50", "at 12° from c": "over 50"}, "electron_density_of_states_mass_mₑ": 13, "effective_density_of_conduction_states_at_300_K_per_cm3": 1.2e+21, "conduction_bottom_at": "Γ", "distance_to_the_next_conduction_band_eV": 0.0, "hole_mass_mₑ": 11, "hole_masses_by_direction_mₑ": {"along a": 5.8, "along b": 10, "normal to the ab plane": "over 50"}, "hole_density_of_states_mass_mₑ": 11, "effective_density_of_valence_states_at_300_K_per_cm3": 9.5e+20, "valence_top_at": "zone-boundary point k = (0, 1, 0)", "distance_to_the_next_valence_band_eV": 0.0}, "ground_state": {"method": "r²SCAN+rVV10", "program": "dft", "energy_above_hull_meV_per_atom": 256, "magnetic_order": "none"}, "notes_on_the_results": {"notes": ["Electrons, whose edge lies at Γ: 12.6 mₑ at 12° from the normal to the bc plane, 61 along b and 82 at 12° from c, with a harmonic mean of 27.9. Their density-of-states mass, with all bands and valleys, is 13.5 mₑ. At the edge's own wavevector, the next band lies 0.08 eV higher. Among the states within 0.1 eV of the edge, that vertical distance falls to zero.", "Holes, whose edge lies at the zone-boundary point k = (0, 1, 0): 5.77 mₑ along a, 10.5 along b and 130 normal to the ab plane, with a harmonic mean of 10.9. Their density-of-states mass, with all bands and valleys, is 11.3 mₑ. At the edge's own wavevector, the next band lies 0.02 eV lower. Among the states within 0.1 eV of the edge, that vertical distance falls to zero.", "A check of the slopes at some points suggests that the interpolation makes the electrons about 8% too heavy.", "The remaining notes are on the crystal's structure and ground state.", "Its volume ends 6% smaller than in the measured structure from which it began. The calculation leaves out thermal and zero-point expansion."], "on_the_method": {"known_error": "We have no test on crystals of molecules or on bands as narrow as its electrons' and holes', whose masses depend strongly on the functional, and whose real carriers often hop as small polarons."}}, "run_times": {"this_property": ["r²SCAN+rVV10 single point with band energies, 6 runs (74 atoms, 18 k-points): from 10 s (bands at 1 k-point) to 4.0 min (bands at 320 k-points) on 16 vCPUs, summing to 11 min.", "BoltzTraP2, band interpolation and Boltzmann transport (74 atoms, 6 bands, 187 irreducible k-points): 2 s on 4 vCPUs (Intel Xeon).", "Together these used 2.8 vCPU-hours."]}}